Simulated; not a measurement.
{"formula": "Ga5P3Te2S", "space_group": "Pmm2", "property": "effective masses", "method": {"name": "r²SCAN without spin–orbit coupling or phonons, as the bare bands' conductivity masses, averaged over each edge's carriers at 300 K", "program": "The DFT code and BoltzTraP2 26.3.1", "known_error": "In our tests against HSE06 with spin–orbit coupling, r²SCAN's mean masses were 8% off for the electrons of 12 semiconductors and 13% off for the holes of nine, which were mostly too light."}, "notes": ["A carrier's mass is the harmonic mean over directions.", "The distance to the next band is the least at one k-point, among the states within 0.1 eV of the edge.", "Spin–orbit coupling on its heavy atoms can change the masses markedly.", "Coordinates of k are in the reciprocal axes of the conventional cell."], "caution": "Some of these results are doubtful; see the notes after them.", "values": {"electron_mass_mₑ": 0.21, "electron_masses_by_direction_mₑ": {"along b": 0.16, "along c": 0.22, "along a": 0.32}, "electron_density_of_states_mass_mₑ": 0.21, "effective_density_of_conduction_states_at_300_K_per_cm3": 2.5e+18, "conduction_bottom_at": "zone-boundary point k = (0.5, 0, 0.5)", "distance_to_the_next_conduction_band_eV": 0.93, "hole_mass_mₑ": 0.52, "hole_masses_by_direction_mₑ": {"along a": 0.22, "along c": 0.83, "along b": 45}, "hole_density_of_states_mass_mₑ": 1.2, "effective_density_of_valence_states_at_300_K_per_cm3": 3.3e+19, "valence_top_at": "zone-boundary point k = (0, 0.5, 0)", "distance_to_the_next_valence_band_eV": 0.06}, "structure": {"cell": {"a": 3.966, "b": 11.694, "c": 5.599}, "sites": [["Ga", "1a", 0, 0, 0], ["Ga", "2g", 0, 0.3396, 0.0405], ["Ga", "2h", 0.5, 0.1565, 0.4978], ["P", "1c", 0.5, 0, 0.7597], ["P", "2g", 0, 0.1634, 0.2579], ["Te", "2h", 0.5, 0.3485, 0.7338], ["S", "1b", 0, 0.5, 0.2634]], "relaxed_in": "r²SCAN", "starting_structure": "a calculated one, made by putting other elements into a structure from the Materials Project or the Crystallography Open Database and relaxing it with the learned potential PET-OMat"}, "ground_state": {"method": "r²SCAN", "program": "dft", "energy_above_hull_meV_per_atom": 46, "magnetic_order": "none"}, "notes_on_the_results": {"notes": ["With spin–orbit coupling the valence top is at Γ, so the holes' masses may differ from these.", "The remaining notes are on the crystal's structure and ground state.", "Without spin–orbit coupling, a narrow gap in r²SCAN of a compound of Sb, Te, Hg or Tl can be too wide as well as too narrow."]}, "run_times": {"this_property": ["r²SCAN single point with band energies (11 atoms, 32 k-points, bands at 50 k-points): 30 s on 4 vCPUs (AMD EPYC).", "r²SCAN single point with band energies, 5 runs (11 atoms, 32 k-points): from 18 s (bands at 320 k-points) to 28 s (bands at 252 k-points) on 16 vCPUs (AMD EPYC), summing to 2.0 min.", "BoltzTraP2, band interpolation and Boltzmann transport (11 atoms, 5 bands, 754 irreducible k-points): 20 s on 4 vCPUs (Intel Xeon).", "Together these used 35 vCPU-minutes."]}}